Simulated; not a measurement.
{"formula": "AgCrTe2", "space_group": "R3m", "property": "relaxed structure and formation energy", "method": {"name": "r²SCAN+rVV10", "program": "dft", "known_error": "On compounds with a large volume per atom in our tests, it missed measured formation enthalpies by 0.06 eV per atom and volumes by 1.7% on average. Its competing phases and elements may have used any of our builds. Put on one zero, their energies agreed within 0.13 meV per atom in nine of ten, but about one magnetic run in fifty ended in another state."}, "notes": ["A learned potential took the relaxation's first steps, and DFT finished it. No distortion of lower symmetry was looked for, except any that an order of spins or orbitals brings, so the crystal may be unstable against one.", "The values with spin–orbit coupling rest on a further run, with no atom moved and the spins started along c. All the others leave it out.", "The hull is built from a list of measured and predicted phases of these elements, in the same method. Most of those were relaxed by a learned potential and then loosely by DFT, which in a few left the potential's cell as it was.", "In our tests the cohesive energies of 22 transition metals missed by 0.4 eV per atom on average, and a compound carries its elements' errors in proportion.", "A label such as Te1 counts that element's sites, in the structure's order.", "The formation energy is relative to fcc Ag, antiferromagnetic bcc Cr and trigonal Te.", "Our list of phases has no other structure of this formula, so none was compared.", "Its gap is called direct or indirect in the zone of the magnetic cell, which is twice as large as the crystal's primitive cell and folds its bands.", "r²SCAN+rVV10 can choose the wrong magnetic order, or give one to a crystal that really has none."], "caution": "Some of these results are doubtful; see the notes after them.", "values": {"formation_energy_eV_per_atom": -0.28, "energy_above_hull_meV_per_atom": 39, "cohesive_energy_eV_per_atom": 3.26, "band_gap_eV": 0.19, "gap_is_direct": false, "least_direct_gap_eV": 0.83, "density_g_per_cm3": 6.67, "volume_Å3_per_atom": 25.84, "magnetic_order": "antiferromagnetic", "kind_of_order_is_decided_in_this_method": true, "net_moment_μB_per_formula_unit": 0.0, "formation_energy_with_spin_orbit_eV_per_atom": -0.272, "band_gap_with_spin_orbit_eV": 0.0, "dimensions_of_bonding": 3, "is_polar": true, "nearest_neighbours_Å": {"Ag–Te": 2.68, "Cr–Te": 2.73}, "neighbours": {"Ag": "4 Te (1 at 2.68 and 3 at 2.86 Å) and 1 Cr at 3.17 Å [AgTe₄, with angles of 90 and 125°]", "Cr": "6 Te (3 at 2.73 and 3 at 2.79 Å) and 1 Ag at 3.17 Å [CrTe₆ octahedron, angles 86 to 96°]", "Te1": "3 Cr at 2.79 Å and 3 Ag at 2.86 Å", "Te2": "1 Ag at 2.68 Å and 3 Cr at 2.73 Å"}, "lowest_mixture_of_other_formulas": [{"formula": "AgCr2Te4", "space_group": "Fd-3m", "share_of_atoms": 0.875, "formation_energy_eV_per_atom": -0.364, "structure_is_from": "the Materials Project"}, {"formula": "Ag", "share_of_atoms": 0.125}], "energy_above_that_mixture_meV_per_atom": 39}, "structure": {"cell": {"a": 4.055, "c": 21.771}, "sites": [["Ag", "3a", 0, 0, 0], ["Cr", "3a", 0, 0, 0.1455], ["Te", "3a", 0, 0, 0.4091], ["Te", "3a", 0, 0, 0.877]], "relaxed_in": "r²SCAN+rVV10", "before_relaxation": {"source": "a calculated one from the Materials Project", "space_group": "R3m", "cell": {"a": 4.109, "c": 21.809}, "sites": [["Ag", "3a", 0, 0, 0], ["Cr", "3a", 0, 0, 0.1449], ["Te", "3a", 0, 0, 0.4104], ["Te", "3a", 0, 0, 0.8753]]}}, "notes_on_the_results": {"notes": ["Through its 4 Te, Ag shares a face with 1 Cr, and corners with 6 Ag (Ag–Te–Ag 90°) and 9 Cr. Through its 6 Te, Cr shares a face with 1 Ag, edges with 6 Cr, and corners with 9 Ag.", "The relaxed crystal is itself among the listed phases, one from the Materials Project, and the Materials Project or the COD lists a sample in its space group.", "With spin–orbit coupling it has no gap, as the valence and conduction bands overlap by at least 0.11 eV.", "Calculated moments can open a gap as narrow as this crystal's in one that is really a metal, as r²SCAN's do in TaSe₂, though a real gap may also be wider."]}, "run_times": {"relaxation_and_ground_state": ["r²SCAN+rVV10 single point, 6 runs (spin-polarised): from 9 s (4 atoms, 108 k-points) to 18 s (4 atoms, 1,024 k-points, light settings) on 4 vCPUs (AMD EPYC), summing to 81 s.", "r²SCAN+rVV10 single point, 6 runs (spin-polarised): from 14 s (8 atoms, 256 k-points, light settings) to 48 s (16 atoms, 256 k-points, light settings) on 16 vCPUs (AMD EPYC), summing to 2.4 min.", "r²SCAN+rVV10 relaxation (4 atoms, 196 k-points, spin-polarised, 5 steps): 17 s on 4 vCPUs (AMD EPYC).", "r²SCAN+rVV10 relaxation, 2 runs (4 atoms, spin-polarised): 5 s (400 k-points, 2 steps) and 28 s (2,048 k-points, 4 steps) on 16 vCPUs (AMD EPYC).", "r²SCAN+rVV10 single point with band energies, 3 runs (8 atoms, 1,024 k-points, spin-polarised): from 17 s (bands at 40 k-points) to 22 s (bands at 89 k-points) on 16 vCPUs (AMD EPYC), summing to 56 s.", "r²SCAN+rVV10 single point with band energies (8 atoms, 100 k-points, bands at 11 k-points, spin-polarised): 16 s on 4 vCPUs (AMD EPYC).", "r²SCAN+rVV10+SOC single point with band energies (8 atoms, 100 k-points, bands at 11 k-points): 54 s on 16 vCPUs (AMD EPYC).", "Together these used 84 vCPU-minutes."]}}